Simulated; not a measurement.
{"formula": "Zr2FeIr3Si4", "space_group": "P-4m2", "property": "magnetic ground state among collinear orders", "method": {"name": "r²SCAN", "program": "dft", "known_error": "On metals of V to Ni other than oxides and halides in our tests, it told rightly whether a magnet has a net moment or is an antiferromagnet in 82 of 96, made strong magnets' net moments 14% too large on average, and gave moments to 13 of 22 that have no magnetic order. Its competing phases and elements may have used any of our builds. Put on one zero, their energies agreed within 0.13 meV per atom in nine of ten, but about one magnetic run in fifty ended in another state."}, "notes": ["The moments are spins alone, and a site's is that within a sphere whose radius is about 0.4 of its atom's shortest bond.", "The values with spin–orbit coupling rest on a further run, with no atom moved and the spins started along c. All the others leave it out.", "r²SCAN puts the magnetic metals Cr, Fe and Co too low in energy beside many of their compounds, so one that has been made can seem unstable, most of all where that element is among its competing phases.", "Plain r²SCAN's moments in the antiferromagnetic metals that we tested were about right where the measured ones are large, but 1 to 2 μB too high where those are about 2 μB or less. Plain r²SCAN also gives moments, small or large, to many metals that have no magnetic order."], "caution": "Some of these results are doubtful; see the notes after them.", "structure": {"cell": {"a": 3.938, "c": 9.944}, "sites": [["Zr", "2g", 0, 0.5, 0.2369], ["Fe", "1a", 0, 0, 0], ["Ir", "1b", 0.5, 0.5, 0], ["Ir", "2g", 0, 0.5, 0.6337], ["Si", "1c", 0.5, 0.5, 0.5], ["Si", "1d", 0, 0, 0.5], ["Si", "2g", 0, 0.5, 0.8677]], "relaxed_in": "r²SCAN", "starting_structure": "a calculated one from the Alexandria database"}, "values": {"magnetic_order": "antiferromagnetic", "kind_of_order_is_decided_in_this_method": true, "net_moment_μB_per_formula_unit": 0.0, "site_moments_μB": {"Zr": [0.07, -0.07, 0.0], "Fe": [1.85, -1.85]}, "with_spin_orbit": {"sizes_of_spin_moments_μB": {"Fe": 1.82}}, "without_it_on_the_same_k_points": {"sizes_of_spin_moments_μB": {"Fe": 1.85}}, "list_of_orders": [{"order": "the ground state's order (spins opposed in half of the Fe–Fe pairs at 3.94 Å and none at 9.92 Å)", "energy_meV_per_magnetic_atom": -80}, {"order": "spins opposed in half of the Fe–Fe pairs at 3.94 Å and all at 9.92 Å", "energy_meV_per_magnetic_atom": -74}, {"order": "parallel spins (1.4 μB on Fe)", "energy_meV_per_magnetic_atom": 0}, {"order": "spins opposed in none of the Fe–Fe pairs at 3.94 Å and all at 9.92 Å (1.4 μB on Fe)", "energy_meV_per_magnetic_atom": 5.1}, {"order": "spins opposed in all of the Fe–Fe pairs at 3.94 Å and all at 9.92 Å (1.4 μB on Fe)", "energy_meV_per_magnetic_atom": 32}]}, "ground_state": {"method": "r²SCAN", "program": "dft", "energy_above_hull_meV_per_atom": 76}, "notes_on_the_results": {"notes": ["By their coarse meshes of k-points, the list's energies can be several meV off.", "Spins are opposed in half of the Fe–Fe pairs at 3.94 Å and in all at 5.57 Å. The spins form alternating (100) layers, 3.9 Å apart.", "This is the lowest state found from 11 collinear starts. The list's distances and energies, per Fe, are from rougher runs with fewer k-points, on one structure close to the final one. With the two compared states relaxed and with the full k-points, this state lies 74 meV per Fe below parallel spins.", "In its magnetic order, a distortion shifts atoms by up to 0.01 Å, which is averaged out in the structure that is given."]}}